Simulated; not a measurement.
{"formula": "La3Pt4In4", "space_group": "Immm", "property": "plasma frequency and Fermi velocity", "method": {"name": "r²SCAN", "program": "The DFT code and BoltzTraP2 26.3.1", "known_error": "In our tests on 28 metals, its plasma frequencies missed the measured ones by 13% in the median and were mostly too high, most of all in the magnets Fe and FeSn, at 1.7 and 2.6 times the measured."}, "notes": ["BoltzTraP2 interpolated the bands from 2491 irreducible k-points. The sums over the Fermi surface are at 300 K, without spin–orbit coupling. The plasma frequency is Drude's, unscreened. All electrons are taken to have one mean free path λ, which isn't calculated. Correlations that make electrons heavier are left out."], "values": {"plasma_frequency_eV": 3.37, "rms_fermi_velocity_1e5_m_per_s": 4.6, "resistivity_times_mean_free_path_1e-16_ohm_m2": 21.3, "lowest_plasma_frequency_eV": 2.71, "highest_plasma_frequency_eV": 4.25, "resistivity_times_mean_free_path_along_best_axis_1e-16_ohm_m2": 13.3, "resistivity_times_mean_free_path_along_worst_axis_1e-16_ohm_m2": 30.9}, "structure": {"cell": {"a": 4.168, "b": 8.027, "c": 15.343}, "sites": [["La", "2a", 0, 0, 0], ["La", "4j", 0.5, 0, 0.3853], ["Pt", "4h", 0, 0.2124, 0.5], ["Pt", "4i", 0, 0, 0.2306], ["In", "8l", 0, 0.3046, 0.3257]], "relaxed_in": "r²SCAN", "starting_structure": "a calculated one from the Alexandria database"}, "ground_state": {"method": "r²SCAN", "program": "dft", "energy_above_hull_meV_per_atom": 0, "magnetic_order": "none"}, "notes_on_the_results": {"notes": ["The plasma frequency is 4.25 eV along a, 2.94 along b and 2.71 along c, with a root mean square of 3.37. On their own k-mesh, these sums have 0.48 states per eV and atom at the Fermi level.", "The resistivity times λ is 13.3 × 10⁻¹⁶ Ω m² along a, 29.7 along b and 30.9 along c, with a harmonic mean of 21.3."]}, "run_times": {"this_property": ["r²SCAN single point with band energies, 10 runs (11 atoms, 192 k-points): from 11 s (bands at 60 k-points) to 80 s (bands at 1,110 k-points) on 16 vCPUs (AMD EPYC), summing to 6.0 min.", "BoltzTraP2, band interpolation and Boltzmann transport, 5 runs (11 atoms): from 4 s (7 bands, 60 irreducible k-points) to 52 s (8 bands, 2,491 irreducible k-points) on 4 vCPUs (AMD EPYC), summing to 77 s.", "Together these used 1.7 vCPU-hours."]}}